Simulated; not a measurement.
{"formula": "Cs3Bi2Br9", "space_group": "P-3m1", "property": "point defect", "of": {"defect": "interstitial H"}, "method": {"name": "HSE06 supercell at one k-point, with the atoms held where r²SCAN+rVV10 left them after a search in PBEsol, and corrected for its size", "program": "VASP 6.6.1, with our DFT code for the band gap and the permittivities, and pydefect 0.10.1 for the correction", "known_error": "Hydrogen's levels were 0.09 eV from measured ones on average in eight semiconductors, though in wide gaps it came out deep where a shallow state is also seen."}, "notes": ["Charges from +1 to −1 were calculated, in a supercell of 56 atoms whose images lie 9.8 Å apart. There, at one mean-value k-point, away from Γ, VASP relaxed twelve defect structures with PBEsol, and then, with r²SCAN+rVV10, the best at each charge that the defect held. A relaxation stops, often at its first step in the second functional, once it is predicted to gain under 4 meV more in the first or 8 meV in the second, and that gain is counted. One that runs out of steps may have up to 50 meV left. The size correction (after Kumagai and Oba) uses a static permittivity taken as 9.5 to 9.7 by axis. In our DFT code's perturbation theory with r²SCAN a polar vibration is too near zero in frequency to fix the permittivity, and that vibration is taken as real and very soft.", "Only its likeliest places were calculated, so a lower one may have been missed. Only the nearest neighbours are listed, so longer bonds may be left out.", "In such a compound of Bi, HSE06's gap may be too wide as well as too narrow, and the levels' depths err with it.", "The remaining notes are on the crystal's structure and ground state.", "Without spin–orbit coupling, the gap in r²SCAN+rVV10 of a compound of Pb, Bi or Po can be far wider than the real one, as it is in PbTe and Bi₂Te₃.", "With spin–orbit coupling a gap in r²SCAN+rVV10 is usually too narrow, so it needn't be nearer the real one than the gap without."], "caution": "Some of these results are doubtful; see the notes after them.", "values": {"host_band_gap_eV": 3.13, "stable_charges": [1, -1], "transition_levels": [{"charges": "+1/-1", "above_valence_band_eV": 1.88, "below_conduction_band_eV": 1.25}]}, "structure": {"cell": {"a": 7.896, "c": 9.798}, "sites": [["Cs", "1a", 0, 0, 0], ["Cs", "2d", "1/3", "2/3", 0.336], ["Bi", "2d", "1/3", "2/3", 0.8068], ["Br", "3e", 0.5, 0, 0], ["Br", "6i", 0.1638, 0.8362, 0.6593]], "relaxed_in": "r²SCAN+rVV10", "starting_structure": "a measured one from the Crystallography Open Database"}, "ground_state": {"method": "r²SCAN+rVV10", "program": "our DFT code", "energy_above_hull_meV_per_atom": 0, "magnetic_order": "none"}, "notes_on_the_results": {"notes": ["VASP then ran HSE06 on four of the defect's structures and on the perfect cell, with the atoms held. Those are the states that were stable in r²SCAN or might become so, and the hybrid hasn't tested any other charge. The valence-band top is the perfect cell's highest level, moved by r²SCAN's step from its k-point to the true top, and the gap of 3.1 eV is HSE06's by our DFT code. These values leave out spin–orbit coupling, which narrows the ground state's gap by 0.85 eV.", "As the Fermi level rises through the gap, the defect's charge goes from +1 to −1. (+1/−1) lies 1.88 eV above the valence-band top and 1.25 eV below the conduction-band bottom. It takes more than one electron at once (negative U), and there the charge 0 lies 0.37 eV higher.", "Counting from the valence-band top, the study from r²SCAN+rVV10's energies, in the same gap, has (+1/−1) at 1.79 eV.", "At a charge of +1, it has 2 Br at 1.65 to 1.76 Å. At a charge of −1, it has 1 Bi at 1.85 Å and 1 Cs at 2.67 Å.", "At a charge of −1 at least one starting structure didn't settle, or rearranged the whole cell, and is left out.", "Another form of this crystal is 4 meV per atom lower, so this one may be unstable to a distortion that this supercell can't hold."]}, "run_times": {"this_property": ["Our DFT code, r²SCAN single point, 2 runs (14 atoms): 8 s (18 k-points) and 23 s (100 k-points) on 4 vCPUs (AMD EPYC).", "Our DFT code, r²SCAN single point with band energies (14 atoms, 18 k-points, bands at 45 k-points): 11 s on 16 vCPUs (AMD EPYC).", "Our DFT code, r²SCAN single point with band energies (14 atoms, 18 k-points, bands at 15 k-points): 18 s on 4 vCPUs (AMD EPYC).", "Our DFT code, HSE06 single point with band energies (14 atoms, 18 k-points, bands at 2 k-points): 85 s on 16 vCPUs (Intel Xeon).", "Our DFT code, r²SCAN single point with band energies (14 atoms, 36 k-points, bands at 4 k-points): 14 s on 4 vCPUs (Intel Xeon).", "Our DFT code, r²SCAN DFPT Γ-point phonons, permittivity and Born charges with their ground state (14 atoms, 36 k-points, further k-points of its own for the field's response): 56 s on 16 vCPUs (Intel Xeon).", "pydefect, finite-size charge corrections, 22 runs: 2 to 4 s each on 4 vCPUs, summing to 55 s.", "Its runs, timed or not, include those on the perfect crystal, and the semilocal search for the defect's structures."]}}